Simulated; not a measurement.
{"series": "A free film of layered hexagonal (P6₃/mmc) AlN with (0001) faces, at its crystal's own lattice, bare", "what_changes": "the thickness", "about": "These values are gathered from the members' own records, and the series may have further members that aren't given here. A pair of members is compared in the methods that have both. The methods disagree on it if two put it in opposite orders, each by more than any stated margin, and it's otherwise too close to tell if one is within that margin. Signs are counted likewise. A percentage is null where the mean size is within the margin. Agreement between methods doesn't show that they're right.", "quantities": [{"quantity": "the mean surface energy of its two faces, in J/m²", "methods_and_checks": ["Single points, in VASP unless another code is named, on r²SCAN+rVV10 structures that the learned potential PET-MAD searched, at 0 K with static nuclei. One-shot HSE06 is HSE06's energy and levels on r²SCAN+rVV10's orbitals, without self-consistency. r²SCAN+rVV10's bare surface energies, as means over Wulff shapes, against 17 measured on oxides, nearly all by calorimetry on powders: 28% off on average (our mark is 25%), and 7 are too large in size; the changes between them are 79% off (mark 50%), and 37 of 49 go the right way. This missed our marks. The measurements disagree too: monoclinic ZrO2 has 3.45 J/m² by its heat of solution (Radha et al., 2009), and 1.93 by that of adsorbing water (Drazin and Castro, 2015). r²SCAN+rVV10's shifts of the outer atoms, against 18 from diffraction on TiO2, Al2O3, MgO and ZnO: 64% off on average (our mark is 40%), and 12 are too large in size; 16 of 18 have the right sign. This missed our marks. A search with twice the effort, from another seed, found a lower form, by over 0.02 J/m², in 0 of 40 bare films that keep their phase. The largest gain was 0.00 J/m², or 0% of their mean surface energy. The records give the forms so found, but a film with no such start may have missed as much."], "members": [{"member": "4 layers", "r²SCAN+rVV10": 1.172, "r²SCAN": 0.963, "PBEsol": 0.957, "LDA": 1.115, "one-shot HSE06": 0.887, "HSE06": 0.885}, {"member": "5 layers", "r²SCAN+rVV10": 1.175, "r²SCAN": 0.963, "PBEsol": 0.957, "LDA": 1.114, "one-shot HSE06": 0.887, "HSE06": 0.885}, {"member": "6 layers", "r²SCAN+rVV10": 1.176, "r²SCAN": 0.962, "PBEsol": 0.956, "LDA": 1.114, "one-shot HSE06": 0.886, "HSE06": 0.885}, {"member": "8 layers", "r²SCAN+rVV10": 1.178, "r²SCAN": 0.962, "PBEsol": 0.954, "LDA": 1.114, "one-shot HSE06": 0.885, "HSE06": 0.884}, {"member": "9 layers", "r²SCAN+rVV10": 1.177, "r²SCAN": 0.961, "PBEsol": 0.955, "LDA": 1.113, "one-shot HSE06": 0.885, "HSE06": 0.884}, {"member": "12 layers", "r²SCAN+rVV10": 1.177, "r²SCAN": 0.961, "PBEsol": 0.956, "LDA": 1.111, "one-shot HSE06": 0.885, "HSE06": 0.884}], "agreement": {"margin": 0.02, "all methods": {"on_each_member's_sign": {"agree": 6, "disagree": 0}, "on_each_pair's_order": {"agree": 0, "disagree": 0, "too_close_to_tell": 15}}, "r²SCAN against r²SCAN+rVV10": {"on_each_member's_sign": {"agree": 6, "disagree": 0}, "on_each_pair's_order": {"agree": 0, "disagree": 0, "too_close_to_tell": 15}, "mean_difference": -0.214, "mean_absolute_difference_as_percent_of_the_mean_size": 18.2, "mean_absolute_difference_in_changes_between_members_as_percent_of_their_mean_size": null}, "PBEsol against r²SCAN+rVV10": {"on_each_member's_sign": {"agree": 6, "disagree": 0}, "on_each_pair's_order": {"agree": 0, "disagree": 0, "too_close_to_tell": 15}, "mean_difference": -0.22, "mean_absolute_difference_as_percent_of_the_mean_size": 18.7, "mean_absolute_difference_in_changes_between_members_as_percent_of_their_mean_size": null}, "LDA against r²SCAN+rVV10": {"on_each_member's_sign": {"agree": 6, "disagree": 0}, "on_each_pair's_order": {"agree": 0, "disagree": 0, "too_close_to_tell": 15}, "mean_difference": -0.0623, "mean_absolute_difference_as_percent_of_the_mean_size": 5.3, "mean_absolute_difference_in_changes_between_members_as_percent_of_their_mean_size": null}, "one-shot HSE06 against r²SCAN+rVV10": {"on_each_member's_sign": {"agree": 6, "disagree": 0}, "on_each_pair's_order": {"agree": 0, "disagree": 0, "too_close_to_tell": 15}, "mean_difference": -0.29, "mean_absolute_difference_as_percent_of_the_mean_size": 24.7, "mean_absolute_difference_in_changes_between_members_as_percent_of_their_mean_size": null}, "HSE06 against r²SCAN+rVV10": {"on_each_member's_sign": {"agree": 6, "disagree": 0}, "on_each_pair's_order": {"agree": 0, "disagree": 0, "too_close_to_tell": 15}, "mean_difference": -0.291, "mean_absolute_difference_as_percent_of_the_mean_size": 24.8, "mean_absolute_difference_in_changes_between_members_as_percent_of_their_mean_size": null}}}, {"quantity": "the film's energy over the compound's usual crystal, in meV per cation", "methods_and_checks": ["Single points, in VASP unless another code is named, on r²SCAN+rVV10 structures that the learned potential PET-MAD searched, at 0 K with static nuclei. One-shot HSE06 is HSE06's energy and levels on r²SCAN+rVV10's orbitals, without self-consistency. r²SCAN+rVV10's bare surface energies, as means over Wulff shapes, against 17 measured on oxides, nearly all by calorimetry on powders: 28% off on average (our mark is 25%), and 7 are too large in size; the changes between them are 79% off (mark 50%), and 37 of 49 go the right way. This missed our marks. The measurements disagree too: monoclinic ZrO2 has 3.45 J/m² by its heat of solution (Radha et al., 2009), and 1.93 by that of adsorbing water (Drazin and Castro, 2015). r²SCAN+rVV10's shifts of the outer atoms, against 18 from diffraction on TiO2, Al2O3, MgO and ZnO: 64% off on average (our mark is 40%), and 12 are too large in size; 16 of 18 have the right sign. This missed our marks. A search with twice the effort, from another seed, found a lower form, by over 0.02 J/m², in 0 of 40 bare films that keep their phase. The largest gain was 0.00 J/m², or 0% of their mean surface energy. The records give the forms so found, but a film with no such start may have missed as much."], "members": [{"member": "4 layers", "r²SCAN+rVV10": 554.4, "r²SCAN": 503.2, "PBEsol": 463.3, "LDA": 503.5, "one-shot HSE06": 486.5, "HSE06": 486.4}, {"member": "5 layers", "r²SCAN+rVV10": 486.6, "r²SCAN": 446.9, "PBEsol": 407.3, "LDA": 438.3, "one-shot HSE06": 434.6, "HSE06": 434.7}, {"member": "6 layers", "r²SCAN+rVV10": 441.0, "r²SCAN": 409.3, "PBEsol": 369.8, "LDA": 394.9, "one-shot HSE06": 400.0, "HSE06": 400.1}, {"member": "8 layers", "r²SCAN+rVV10": 383.9, "r²SCAN": 362.4, "PBEsol": 323.1, "LDA": 340.6, "one-shot HSE06": 356.7, "HSE06": 356.9}, {"member": "9 layers", "r²SCAN+rVV10": 364.7, "r²SCAN": 346.6, "PBEsol": 307.6, "LDA": 322.4, "one-shot HSE06": 342.3, "HSE06": 342.5}, {"member": "12 layers", "r²SCAN+rVV10": 326.5, "r²SCAN": 315.4, "PBEsol": 276.8, "LDA": 286.0, "one-shot HSE06": 313.6, "HSE06": 313.8}], "agreement": {"margin": 3.0, "all methods": {"on_each_member's_sign": {"agree": 6, "disagree": 0}, "on_each_pair's_order": {"agree": 15, "disagree": 0}}, "r²SCAN against r²SCAN+rVV10": {"on_each_member's_sign": {"agree": 6, "disagree": 0}, "on_each_pair's_order": {"agree": 15, "disagree": 0}, "mean_difference": -28.9, "mean_absolute_difference_as_percent_of_the_mean_size": 6.8, "mean_absolute_difference_in_changes_between_members_as_percent_of_their_mean_size": 17.6}, "PBEsol against r²SCAN+rVV10": {"on_each_member's_sign": {"agree": 6, "disagree": 0}, "on_each_pair's_order": {"agree": 15, "disagree": 0}, "mean_difference": -68.2, "mean_absolute_difference_as_percent_of_the_mean_size": 16.0, "mean_absolute_difference_in_changes_between_members_as_percent_of_their_mean_size": 18.2}, "LDA against r²SCAN+rVV10": {"on_each_member's_sign": {"agree": 6, "disagree": 0}, "on_each_pair's_order": {"agree": 15, "disagree": 0}, "mean_difference": -45.2, "mean_absolute_difference_as_percent_of_the_mean_size": 10.6, "mean_absolute_difference_in_changes_between_members_as_percent_of_their_mean_size": 4.7}, "one-shot HSE06 against r²SCAN+rVV10": {"on_each_member's_sign": {"agree": 6, "disagree": 0}, "on_each_pair's_order": {"agree": 15, "disagree": 0}, "mean_difference": -37.2, "mean_absolute_difference_as_percent_of_the_mean_size": 8.7, "mean_absolute_difference_in_changes_between_members_as_percent_of_their_mean_size": 24.2}, "HSE06 against r²SCAN+rVV10": {"on_each_member's_sign": {"agree": 6, "disagree": 0}, "on_each_pair's_order": {"agree": 15, "disagree": 0}, "mean_difference": -37.1, "mean_absolute_difference_as_percent_of_the_mean_size": 8.7, "mean_absolute_difference_in_changes_between_members_as_percent_of_their_mean_size": 24.3}}}, {"quantity": "the film's gap, in eV", "methods_and_checks": ["Single points, in VASP unless another code is named, on r²SCAN+rVV10 structures that the learned potential PET-MAD searched, at 0 K with static nuclei. One-shot HSE06 is HSE06's energy and levels on r²SCAN+rVV10's orbitals, without self-consistency. The crystals' ionisation energies in HSE06, one-shot or self-consistent, against 9 from photoemission on oxides and GaN: 7% off on average (our mark is 10%), and 3 are too large in size; the changes between them are 71% off (mark 50%), and 24 of 27 go the right way. This missed our marks. A search with twice the effort, from another seed, found a lower form, by over 0.02 J/m², in 0 of 40 bare films that keep their phase. The largest gain was 0.00 J/m², or 0% of their mean surface energy. The records give the forms so found, but a film with no such start may have missed as much. One-shot gaps are wider than self-consistent ones by 10% in TiO2, 32% in CeO2, and within 5% of them in our other compounds that had both."], "members": [{"member": "4 layers", "r²SCAN+rVV10": 4.12, "one-shot HSE06": 4.77, "HSE06": 4.77}, {"member": "5 layers", "r²SCAN+rVV10": 4.12, "one-shot HSE06": 4.77, "HSE06": 4.76}, {"member": "6 layers", "r²SCAN+rVV10": 4.0, "one-shot HSE06": 4.65, "HSE06": 4.63}, {"member": "8 layers", "r²SCAN+rVV10": 3.84, "one-shot HSE06": 4.49, "HSE06": 4.47}, {"member": "9 layers", "r²SCAN+rVV10": 3.81, "one-shot HSE06": 4.45, "HSE06": 4.43}, {"member": "12 layers", "r²SCAN+rVV10": 3.71, "one-shot HSE06": 4.36, "HSE06": 4.33}], "agreement": {"margin": 0.05, "all methods": {"on_each_member's_sign": {"agree": 6, "disagree": 0}, "on_each_pair's_order": {"agree": 13, "disagree": 0, "too_close_to_tell": 2}}, "one-shot HSE06 against r²SCAN+rVV10": {"on_each_member's_sign": {"agree": 6, "disagree": 0}, "on_each_pair's_order": {"agree": 13, "disagree": 0, "too_close_to_tell": 2}, "mean_difference": 0.648, "mean_absolute_difference_as_percent_of_the_mean_size": 16.5, "mean_absolute_difference_in_changes_between_members_as_percent_of_their_mean_size": 1.6}, "HSE06 against r²SCAN+rVV10": {"on_each_member's_sign": {"agree": 6, "disagree": 0}, "on_each_pair's_order": {"agree": 13, "disagree": 0, "too_close_to_tell": 2}, "mean_difference": 0.632, "mean_absolute_difference_as_percent_of_the_mean_size": 16.1, "mean_absolute_difference_in_changes_between_members_as_percent_of_their_mean_size": 6.7}}}, {"quantity": "the crystal's ionisation energy through the film's faces, as their mean, in eV", "methods_and_checks": ["Single points, in VASP unless another code is named, on r²SCAN+rVV10 structures that the learned potential PET-MAD searched, at 0 K with static nuclei. One-shot HSE06 is HSE06's energy and levels on r²SCAN+rVV10's orbitals, without self-consistency. The crystals' ionisation energies in HSE06, one-shot or self-consistent, against 9 from photoemission on oxides and GaN: 7% off on average (our mark is 10%), and 3 are too large in size; the changes between them are 71% off (mark 50%), and 24 of 27 go the right way. This missed our marks. A search with twice the effort, from another seed, found a lower form, by over 0.02 J/m², in 0 of 40 bare films that keep their phase. The largest gain was 0.00 J/m², or 0% of their mean surface energy. The records give the forms so found, but a film with no such start may have missed as much. One-shot gaps are wider than self-consistent ones by 10% in TiO2, 32% in CeO2, and within 5% of them in our other compounds that had both."], "members": [{"member": "4 layers", "r²SCAN+rVV10": 5.01, "one-shot HSE06": 5.57, "HSE06": 5.45}, {"member": "5 layers", "r²SCAN+rVV10": 5.02, "one-shot HSE06": 5.58, "HSE06": 5.46}, {"member": "6 layers", "r²SCAN+rVV10": 5.02, "one-shot HSE06": 5.58, "HSE06": 5.46}, {"member": "8 layers", "r²SCAN+rVV10": 5.03, "one-shot HSE06": 5.58, "HSE06": 5.46}, {"member": "9 layers", "r²SCAN+rVV10": 5.04, "one-shot HSE06": 5.6, "HSE06": 5.48}, {"member": "12 layers", "r²SCAN+rVV10": 5.03, "one-shot HSE06": 5.59, "HSE06": 5.47}], "agreement": {"margin": 0.05, "all methods": {"on_each_member's_sign": {"agree": 6, "disagree": 0}, "on_each_pair's_order": {"agree": 0, "disagree": 0, "too_close_to_tell": 15}}, "one-shot HSE06 against r²SCAN+rVV10": {"on_each_member's_sign": {"agree": 6, "disagree": 0}, "on_each_pair's_order": {"agree": 0, "disagree": 0, "too_close_to_tell": 15}, "mean_difference": 0.558, "mean_absolute_difference_as_percent_of_the_mean_size": 11.1, "mean_absolute_difference_in_changes_between_members_as_percent_of_their_mean_size": null}, "HSE06 against r²SCAN+rVV10": {"on_each_member's_sign": {"agree": 6, "disagree": 0}, "on_each_pair's_order": {"agree": 0, "disagree": 0, "too_close_to_tell": 15}, "mean_difference": 0.438, "mean_absolute_difference_as_percent_of_the_mean_size": 8.7, "mean_absolute_difference_in_changes_between_members_as_percent_of_their_mean_size": null}}}, {"quantity": "the mean surface stress, in N/m", "methods_and_checks": ["Single points, in VASP unless another code is named, on r²SCAN+rVV10 structures that the learned potential PET-MAD searched, at 0 K with static nuclei. One-shot HSE06 is HSE06's energy and levels on r²SCAN+rVV10's orbitals, without self-consistency. It hasn't been checked against measurements. A search with twice the effort, from another seed, found a lower form, by over 0.02 J/m², in 0 of 40 bare films that keep their phase. The largest gain was 0.00 J/m², or 0% of their mean surface energy. The records give the forms so found, but a film with no such start may have missed as much."], "members": [{"member": "4 layers", "r²SCAN+rVV10": 4.55}, {"member": "5 layers", "r²SCAN+rVV10": 4.57}, {"member": "6 layers", "r²SCAN+rVV10": 4.59}, {"member": "8 layers", "r²SCAN+rVV10": 4.65}, {"member": "9 layers", "r²SCAN+rVV10": 4.58}, {"member": "12 layers", "r²SCAN+rVV10": 4.47}]}]}